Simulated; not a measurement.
{"formula": "Rb3K4LiI8", "space_group": "R-3m", "property": "Bader charges", "method": {"name": "r²SCAN+rVV10, with Bader's analysis of the density", "program": "our DFT code", "known_error": "In our tests on over 100 crystals, our DFT code's and VASP's mean charges of an element differed by 0.01 e in the median, and by about 0.3 e at most, in perchlorates, where our DFT code's match a calculation with all the electrons."}, "notes": ["A Bader charge is not an oxidation state: in a salt it's usually smaller, and in an alloy it also counts how the atoms share the space.", "Our own script averages the atoms' charges, and gives any maximum of the density on a bond between two like atoms of a non-metal or metalloid to those atoms.", "The values leave out spin–orbit coupling.", "The remaining notes are on the crystal's structure and ground state.", "The gap of a halide in r²SCAN+rVV10 is typically 25 to 35% too narrow, by our tests.", "With spin–orbit coupling a gap in r²SCAN+rVV10 is usually too narrow, so it needn't be nearer the real one than the gap without."], "values": {"mean_charges_e": {"Rb": 0.81, "K": 0.83, "Li": 0.94, "I": -0.84}, "mean_basin_volumes_Å3": {"Rb": 29.4, "K": 23.3, "Li": 5.4, "I": 62.8}}, "structure": {"cell": {"a": 9.948, "c": 24.275}, "sites": [["Rb", "9d", 0.5, 0, 0.5], ["K", "3a", 0, 0, 0], ["K", "9e", 0.5, 0, 0], ["Li", "3b", 0, 0, 0.5], ["I", "6c", 0, 0, 0.2542], ["I", "18h", 0.1547, 0.8453, 0.5812]], "relaxed_in": "r²SCAN+rVV10", "starting_structure": "a calculated one from the Alexandria database"}, "ground_state": {"method": "r²SCAN+rVV10", "program": "our DFT code", "energy_above_hull_meV_per_atom": 38, "magnetic_order": "none"}, "notes_on_the_results": {"notes": ["The remaining notes are on the crystal's structure and ground state.", "The crystal's relaxation began in space group C2/m with 16 atoms in the primitive cell, and ended within 0.03 Å of the higher symmetry of space group R-3m."]}, "run_times": {"this_property": ["Our DFT code, r²SCAN+rVV10 single point with Bader charges (16 atoms, 4×4×4 k-mesh): 39 s on 16 vCPUs (Intel Xeon)."]}}